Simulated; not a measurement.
{"subject": "4H-SiC with S on 2.78% of the C sites (1.3×10²¹ cm⁻³)", "series": ["Dopants on 2.78% of the C sites of 4H-SiC (1.3×10²¹ cm⁻³)", "S on C in 4H-SiC"], "host": {"name": "4H-SiC", "space_group": "P6_3mc", "conventional_vectors_ang": {"a": [1.539, -2.665, 0.0], "b": [-3.078, 0.0, 0.0], "c": [0.0, 0.0, -10.077]}, "about": "Its lattice was relaxed beforehand in our DFT code, with r²SCAN.", "conduction_edge_at": "M", "valence_edge_at": "Γ"}, "cell": {"about": "One neutral dopant in a periodic cell with the undoped lattice, so the dopants form an ordered array, all of them substitutional, with no pairs, clusters or compensating defects. It doesn't show whether so much can be dissolved, or how much of it would be active in a real sample. In particular, one neutral dopant can't form a negative DX centre by taking another's electron.", "formula": "Si36C35S", "nearest_dopants_apart_ang": 9.2, "vectors_ang": [[9.233, 0.0, 0.0], [-4.617, 7.996, 0.0], [0.0, 0.0, 10.077]]}, "structure": {"method": "r²SCAN in VASP 6.6.1 (our patched build), on a k-mesh of 3×3×3, through Γ, with our own optimiser. PBEsol first relaxed 12 starts with no symmetry in a cell of 72 atoms: the dopant on each of the 2 distinct sites, and on the best one or two, with its neighbours moved out or in, with a bond broken in either of two ways, and shaken. r²SCAN then relaxed the lowest few there, each with the symmetry that it nearly had, and the best once more with no symmetry and a bond stretched. A form with less symmetry is taken only if it's lower by about 0.03 eV. In r²SCAN, a dopant whose valence differs from the replaced atom's began with a moment, and unless one is given lost it, or was lower without it. A hybrid's own relaxation, which wasn't run, might trap a carrier that this leaves free.", "known_error": "The search can miss a lower form for a dopant with two or more spare electrons. ", "site": "C 2b, beside 4 Si (hexagonal)", "point_group": "m", "keeps_the_site's_symmetry": false, "dopant's_move_ang": 0.08, "bonds_ang": ["Si 2.158", "Si 2.158", "Si 2.164", "Si 2.442"], "the_replaced_atom's_bonds_ang": ["Si 1.883", "Si 1.883", "Si 1.883", "Si 1.895"], "atoms_near_the_dopant_ang": ["S 0.000 0.000 0.000", "Si -1.814 0.955 0.672", "Si -0.080 -2.049 0.672", "Si -0.063 -0.036 -2.163", "Si 1.993 1.151 0.816", "C 3.042 -0.086 -0.075", "C 1.446 2.678 -0.075", "C 1.452 0.838 2.556", "C -1.610 2.643 -0.035", "C 1.484 -2.716 -0.035", "C -1.616 0.860 2.503", "C -0.063 -1.830 2.503", "C 1.489 0.860 -2.599", "C -1.620 0.859 -2.582", "C -0.066 -1.832 -2.582", "C -3.182 -0.034 -0.025", "C -1.621 -2.739 -0.025", "Si 1.478 -0.928 3.113", "Si -0.065 1.744 3.113", "Si -0.059 3.520 0.594", "Si 3.019 -1.811 0.594", "Si 3.019 -0.045 -1.940", "Si 1.470 2.637 -1.940", "Si -1.616 -0.933 3.109", "Si -1.603 2.637 -1.937", "Si 1.482 -2.707 -1.937", "Si -3.150 -1.819 0.598", "Si -3.155 -0.037 -1.917", "Si -1.610 -2.714 -1.917"], "other_forms": [{"energy_over_it_eV": 0.21, "site": "C 2b, beside 4 Si (hexagonal)", "point_group": "3m", "keeps_the_site's_symmetry": true, "dopant's_move_ang": 0.02, "bonds_ang": ["Si 2.186", "Si 2.193", "Si 2.193", "Si 2.193"]}, {"energy_over_it_eV": 0.27, "site": "C 2a, beside 4 Si (quasi-cubic)", "point_group": "3m", "keeps_the_site's_symmetry": true, "dopant's_move_ang": 0.0, "bonds_ang": ["Si 2.188", "Si 2.188", "Si 2.188", "Si 2.191"]}], "notes": ["Another site or form lies close, and the other methods might prefer it."]}, "lattice_strain": {"method": "r²SCAN in VASP 6.6.1 (our patched build): the doped cell's stress, less the undoped cell's and corrected for the plane waves' cutoff and the forces left on its atoms, over the host's stiffness. This is the strain that would free the cell, to first order, averaged over the dopant's orientations. It includes the free carriers' own effect. The bands below are at the undoped lattice, and the gap's further change is the undoped host's under this strain, in r²SCAN.", "known_error": "Against measured lattices, for 17 dopants in Si, Ge, diamond, GaAs, GaSb and two oxides, the median error in the strain over the dopants' density was 0.25 Å³, or 9%, with every sign right, which passed our check. In those oxides, Nb's in SrTiO₃ was 1% too large, and Sn's in In₂O₃ 37% too small. It has no layered host.", "mean_linear_strain_percent": 0.495, "by_axis_percent": {"across c": 0.496, "along c": 0.493}, "linear_strain_over_the_dopants'_density_ang3": 3.68, "gap's_further_change_eV": -0.007}, "bands": {"method": "Each method is a self-consistent run in VASP 6.6.1 (our patched build) on the structure above, with a Gaussian smearing of 0.08 eV and no spin–orbit coupling. Our own script unfolds its orbitals by projecting them on the host's Bloch states. A doped cell's band edge is where most of the weight of the host's edge state has gone, so the dopant's own states may lie in the gap beyond it. Where the dopant splits degenerate states, an edge or valley is the mean of those that fold onto one k-point of the cell. Changes are from the same cell with no dopant, and an edge's own shift is against the mean potential at the cores of the host's atoms beyond the dopant's neighbours. A share on an atom is that of the weight within all the atoms' spheres. Carriers count as free where over half of their orbital (or 35%, if that gives a whole number of them) lies on the host's few states nearest the edge, or nearly all on its nearest dozen, and the edge itself holds some. Two filled orbitals that share one such state evenly count as one. The plane waves reach 430 eV, with the PAW files C_GW, S_GW and Si_GW. Levels are from the doped cell's valence edge, and their ranges are over the k-points that were run. The dopant's own are the states with over a quarter of their weight on it, within the energies that were looked at. For these levels, an edge that isn't well defined is taken as the undoped cell's, aligned by the potential at the cores, or, in a cell with no free carriers or partly filled band, as its lowest empty level, if that is higher.", "known_error": "Which of a dopant's carriers are bound, and its own levels, weren't checked against measurements, and one dopant in a cell can't be a mixture of charge states. Mo on 6.25% of In₂O₃'s In sites has no free electrons here in HSE06, though measured Mo-doped films have 2 to 5×10²⁰ cm⁻³. In our tests on F in ZnO and Al in Si, a cutoff of 620 eV with finer grids moved the meta-GGAs' change of gap, Fermi level and mass by at most 1%. For Al in 54 atoms of Si, a finer k-mesh moved HSE06's by 3%, 1% and under 1%. The array's shape matters. For 147 dopants in two shapes of cell, scaled to one concentration, r²SCAN's change of gap differed by a median of 0.012 eV (28% of it), and for one in ten by over 0.04 eV, or more than its own size.", "HSE06, a screened hybrid": {"k_mesh": "2×2×2, shifted off Γ", "spin": "It was run without spin.", "outcome": "It gives no free carriers.", "undoped_gap_eV": 3.137, "conduction_edge": {"note": "It isn't well defined, since the dopant spreads its weight over levels that lie well apart.", "split_between": [{"shift_eV": -0.94, "weight_percent": 29}, {"shift_eV": -0.073, "weight_percent": 47}, {"shift_eV": 0.422, "weight_percent": 20}]}, "valence_edge": {"shift_eV": -0.064, "weight_kept_percent": 98, "on_the_dopant_percent": 3.0}, "gap_between_the_cell's_filled_and_empty_bands_at_the_k_points_run_eV": 0.7, "impurity_bands_in_the_gap": [{"range_at_its_few_k_points_eV": [2.0, 2.43], "on_the_dopant_percent": 3, "on_its_neighbours_percent": 25, "can_hold_electrons": 2}], "energies_looked_at_eV": [-1.1, 6.3], "notes": ["Its k-mesh is too coarse to give a wide band's mean level or filling, and may part one such band into several entries."]}, "r²SCAN, a meta-GGA": {"k_mesh": "6×6×6, shifted off Γ", "spin": "It was run without spin.", "outcome": "It gives no free carriers.", "undoped_gap_eV": 2.605, "conduction_edge": {"note": "It isn't well defined, since the dopant spreads its weight over levels that lie well apart.", "split_between": [{"shift_eV": -0.677, "weight_percent": 35}, {"shift_eV": -0.066, "weight_percent": 44}, {"shift_eV": 0.457, "weight_percent": 16}]}, "valence_edge": {"shift_eV": -0.063, "weight_kept_percent": 97, "on_the_dopant_percent": 3.0}, "gap_between_the_cell's_filled_and_empty_bands_at_the_k_points_run_eV": 0.318, "impurity_bands_in_the_gap": [{"mean_eV": 2.04, "range_eV": [1.78, 2.28], "filled_percent": 100, "on_the_dopant_percent": 3, "on_its_neighbours_percent": 24, "can_hold_electrons": 2}], "energies_looked_at_eV": [-1.2, 5.5]}, "TASK, a meta-GGA made for band gaps": {"k_mesh": "6×6×6, shifted off Γ", "spin": "It was run without spin.", "outcome": "It gives no free carriers.", "undoped_gap_eV": 2.955, "conduction_edge": {"note": "It isn't well defined, since the dopant spreads its weight over levels that lie well apart.", "split_between": [{"shift_eV": -0.842, "weight_percent": 33}, {"shift_eV": -0.031, "weight_percent": 46}, {"shift_eV": 0.459, "weight_percent": 15}]}, "valence_edge": {"shift_eV": -0.067, "weight_kept_percent": 98, "on_the_dopant_percent": 2.8}, "gap_between_the_cell's_filled_and_empty_bands_at_the_k_points_run_eV": 0.537, "impurity_bands_in_the_gap": [{"mean_eV": 2.2, "range_eV": [1.93, 2.45], "filled_percent": 100, "on_the_dopant_percent": 3, "on_its_neighbours_percent": 24, "can_hold_electrons": 2}], "energies_looked_at_eV": [-1.1, 6.2]}, "LAK, a meta-GGA made for gaps and bonding": {"k_mesh": "6×6×6, shifted off Γ", "spin": "It was run without spin.", "outcome": "It gives no free carriers.", "undoped_gap_eV": 3.008, "conduction_edge": {"note": "It isn't well defined, since the dopant spreads its weight over levels that lie well apart.", "split_between": [{"shift_eV": -0.883, "weight_percent": 29}, {"shift_eV": -0.082, "weight_percent": 47}, {"shift_eV": 0.373, "weight_percent": 18}]}, "valence_edge": {"shift_eV": -0.062, "weight_kept_percent": 97, "on_the_dopant_percent": 2.9}, "gap_between_the_cell's_filled_and_empty_bands_at_the_k_points_run_eV": 0.563, "impurity_bands_in_the_gap": [{"mean_eV": 2.2, "range_eV": [1.93, 2.42], "filled_percent": 100, "on_the_dopant_percent": 3, "on_its_neighbours_percent": 24, "can_hold_electrons": 2}], "energies_looked_at_eV": [-1.2, 5.9]}, "agreement": "The methods agree on the number of free carriers."}, "run_times": ["PBEsol relaxation of a doped cell in VASP, 12 runs (72 atoms): 151 to 533 s each on 8 vCPUs (AMD EPYC, Intel Xeon).", "r²SCAN relaxation of a doped cell in VASP, 5 runs (72 atoms): 659 to 1,255 s each on 32 vCPUs (AMD EPYC, Intel Xeon).", "r²SCAN bands of the doped cell in VASP (72 atoms): 1,167 s on 32 vCPUs (AMD EPYC).", "r²SCAN stress of the doped cell in VASP (72 atoms): 1,618 s on 32 vCPUs (AMD EPYC).", "r²SCAN stress of the undoped cell in VASP (72 atoms): 927 s on 32 vCPUs (AMD EPYC).", "r²SCAN bands of the undoped cell in VASP (72 atoms): 503 s on 32 vCPUs (AMD EPYC).", "r²SCAN bands of the undoped cell with carriers in a uniform background in VASP (72 atoms): 557 s on 32 vCPUs (AMD EPYC).", "TASK bands of the doped cell in VASP (72 atoms): 1,148 s on 32 vCPUs (AMD EPYC).", "TASK bands of the undoped cell in VASP (72 atoms): 345 s on 32 vCPUs (Intel Xeon).", "TASK bands of the undoped cell with carriers in a uniform background in VASP (72 atoms): 587 s on 32 vCPUs (AMD EPYC).", "LAK bands of the doped cell in VASP (72 atoms): 1,044 s on 32 vCPUs (AMD EPYC).", "LAK bands of the undoped cell in VASP (72 atoms): 442 s on 32 vCPUs (AMD EPYC).", "LAK bands of the undoped cell with carriers in a uniform background in VASP (72 atoms): 535 s on 32 vCPUs (AMD EPYC).", "HSE06 bands of the doped cell in VASP (72 atoms): 2,086 s on 32 vCPUs (AMD EPYC).", "HSE06 bands of the undoped cell in VASP (72 atoms): 2,365 s on 32 vCPUs (AMD EPYC).", "HSE06 bands of the undoped cell with carriers in a uniform background in VASP (72 atoms): 2,431 s on 32 vCPUs (AMD EPYC)."]}